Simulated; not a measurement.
{"formula": "YbSe", "space_group": "Fm-3m", "property": "the elastic constants, and the bulk, shear and Young's moduli", "method": {"name": "small strains, starting from the crystal as relaxed in PBE+D3", "program": "our DFT code", "run_in": "PBE+D3", "as_run": ["Our DFT code strained the relaxed crystal, in PBE+D3."], "in_general": "The cell is strained slightly along each independent direction, its atoms are relaxed, and the elastic constants are read from the stresses, in the ground state's own method and magnetic order. The moduli are Hill's means for a dense polycrystal at 0 K. They say how a perfect crystal gives at first, and nothing of when it yields or breaks. Our DFT code, VASP or ABINIT gives the forces and stresses, and our own scripts fit the constants to them. Outside our DFT code they also relax the atoms, and they correct VASP's stress for its cutoff."}, "notes": ["Our DFT code strained the relaxed crystal, in PBE+D3."], "values": {"bulk_modulus_in_GPa": 57, "shear_modulus_in_GPa": 44, "Young's_modulus_in_GPa": 105}, "structure": {"cell": {"a": 5.755}, "sites": [["Yb", "4a", 0, 0, 0], ["Se", "4b", 0.5, 0.5, 0.5]], "relaxed_in": "PBE+D3", "starting_structure": "a measured one from the Crystallography Open Database"}, "notes_on_the_results": {"notes": ["Elastic constants in GPa (atoms relaxed under strains of about 2%): C₁₁ = 159, C₁₂ = 6.1, C₄₄ = 29.6.", "A polycrystal, by Hill's mean: bulk modulus 57.0 GPa, shear modulus 43.7 GPa, Young's modulus 105 GPa, Poisson's ratio 0.19."]}, "run_times": {"this_calculation": ["Our DFT code, PBE+D3 relaxation in a fixed cell for the elastic constants, 2 runs (2 atoms, 20×20×20 k-mesh, 1 step): 6 to 15 s each on 16 vCPUs."]}}